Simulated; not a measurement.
{"about": "The threshold displacement energy is the least kinetic energy that one atom of a crystal has to be given for a defect to be left behind. It decides which ions and electrons damage the crystal in plasma etching, ion implantation and electron microscopy, and it depends strongly on the direction of the kick.", "case": "In, bonded to 4 P, in InP (zinc blende structure), kicked in one direction (random direction 2, along [−1 0.15 0.55], 46° from pointing at a bonded neighbour)", "series": ["Displacing In, bonded to 4 P, in InP (zinc blende structure), as the kick's direction (indexed in cubic axes) changes", "Displacing an atom A, bonded to 4 X, in crystals AX of the zinc blende structure, with the kick's direction fixed (random direction 2, along [−1 0.15 0.55], 46° from pointing at a bonded neighbour), as the crystal changes"], "method": "Born–Oppenheimer molecular dynamics in r²SCAN, in VASP (plane waves to 300 eV, the PAW files In_d_GW, P, one mean-value k-point, no spin, and Gaussian smearing of 0.1 eV), in a cell of 144 atoms at the lattice constants of r²SCAN. One atom of the relaxed crystal is given the kick, and our own velocity Verlet integrator moves the atoms on VASP's forces. Friction on the half of the atoms that lie farthest from the kick stands in for the rest of the crystal. A trajectory ends once every atom is back on a site of its own element, though not necessarily its first one, or once the damage has stopped changing. What is left is then relaxed, and counts as damage if an atom is still out of place and the cell lies over 0.5 eV above the perfect one. The kick is raised in strides of 20%, or more while no atom gets far, and the first stride that leaves damage is halved. Where an atom first went over 1.8 bonds and came back, at under two thirds of the threshold, the kicks 9.5% on either side are tried too.", "limits": "The nuclei are classical and start at rest, with no thermal or zero-point motion, which would blur the threshold. The electrons stay in their lowest state without spin, so excited states and doping play no part. The cell as a whole is neutral, though a vacancy and an interstitial in it can take opposite charges. Damage counts as lasting if it's still there at the end, however small the barrier to its healing, so much of it may not survive at room temperature. A stronger kick doesn't always leave more damage, and a narrow window of damage can be missed between the kicks that were tried, or below them.", "tests_of_the_method": "The cell's size, the friction and the rules for ending a trajectory were tested without DFT, on 180 thresholds in eight classical models of Si, diamond, SiC, GaN, CdTe, quartz and MgO, against longer runs in cells of about 4,000 atoms with no friction, and with the damage relaxed in both. Of the thresholds for any damage, 60% were the same and 86% within 20%, but 8% differed by over a factor of 1.5, and those for a vacancy and an interstitial did about as well. In the same models a search in steps of 9.5% found a lower window of damage in a tenth of the cases, a median 30% lower. The PAW files' errors at short range are from two free atoms' energy in r²SCAN, in VASP at 400 eV, less that with all electrons, in PySCF. Of 24 relaxed vacancy–interstitial pairs that were drawn at random (in Al2O3, AlN, GaAs, Ge, MgO, Si3N4, SiC, SiGe, SiO2), and run for 0.5 ps at about 250 K, 24 lasted. ", "lab_check": "In tetrahedral semiconductors this method passed its check against measurements. It sets r²SCAN's least threshold for a vacancy and an interstitial, over 10 to 16 directions, against one study's least threshold for each atom, as measured by irradiation with electrons: Si in Si, 10.4 against 12.9 eV (−19%, Loferski and Rappaport, Phys. Rev. 111, 432 (1958)); Ge in Ge, 9.52 against 14.5 eV (−34%, Loferski and Rappaport, Phys. Rev. 111, 432 (1958)); C in diamond, 31.1 against 35 eV (−11%, Phys. Rev. B 14, 3690 (1976)); C in SiC (3C), 18 against 21 eV (−14%, Limoge, C. R. Physique 9, 370 (2008)); As in GaAs, 10.4 against 10 eV (+4%, Barry et al., IEEE Trans. Nucl. Sci. 37, 1726 (1990)); P in InP, 10.4 against 8 eV (+30%, Massarani and Bourgoin, Phys. Rev. B 34, 2470 (1986)); Ga in GaN, 23.7 against 19 eV (+25%, IEEE Trans. Nucl. Sci. (2002)). The median error is 19%, against a pass mark of 25%. Of the 13 pairs whose measured values differ by a factor of 1.5 or more, 11 are in the right order, against a mark of 80%, and the error in their log ratios is 32% of those ratios' size, against a mark of 50%. Our rule for an empty site was changed after InP's first results had been seen. That is 7 of the 14 atoms that were planned, and the rest were left out for their cost and their little use in chips. Indium in InP wasn't among them, as its two measurements disagree (3 to 4 eV, and 6.7), but our 10.4 eV is at least 55% over both, and with 6.7 the pairs' order would just miss its mark. Our damage may be among any element and has to last only a picosecond or less, whereas a measurement is put down to one element, and sees only defects that last far longer.", "crystal_in_r²SCAN": {"name": "InP (zinc blende structure)", "axes_in_which_directions_are_indexed_Å": {"a": [5.902, 0.0, 0.0], "b": [0.0, 5.902, 0.0], "c": [0.0, 0.0, 5.902]}, "volume_per_atom_Å³": 25.7, "masses_Da": {"In": 114.82, "P": 30.97}, "shortest_distance_between_the_supercell's_images_Å": 17.2, "the_struck_atom's_bonds_Å": {"P": [2.56, 2.56, 2.56, 2.56]}, "the_struck_atom's_Bader_charge": 0.93, "mean_Bader_charges": {"In": 0.93, "P": -0.93}}, "direction": {"name": "random direction 2, along [−1 0.15 0.55], 46° from pointing at a bonded neighbour", "unit_vector": [-0.869, 0.134, 0.476], "atoms_near_its_line": [{"element": "P", "ahead_Å": 0.78, "aside_Å": 2.43}, {"element": "P", "ahead_Å": 1.79, "aside_Å": 1.83}, {"element": "In", "ahead_Å": 3.97, "aside_Å": 1.29}, {"element": "P", "ahead_Å": 4.75, "aside_Å": 1.19}]}, "threshold_displacement_energy_in_r²SCAN": {"for_any_lasting_damage": {"eV": 16.4, "between_eV": [15.7, 17.2]}, "for_a_vacancy_and_an_interstitial": {"eV": 28.4, "between_eV": [27.1, 29.7]}, "about": "Each is the middle of the two kicks that it lies between. The second needs an empty site: one that is left over when as many sites as possible are each given an atom of their own, within 0.8 of their shortest bond, or 0.65 for an atom of another element that has a nearer site. The second is usually sought up to three times the first, or 153 eV. The first also counts switched bonds and swapped atoms, if they cost over 0.5 eV. Either counts damage among any of the crystal's elements, and not only the struck one."}, "kicks_tried_in_r²SCAN": [{"kick_eV": 6.91, "outcome": "no damage: the crystal healed", "farthest_move_of_the_struck_atom_Å": 2.33, "most_kinetic_energy_of_another_atom_eV": 0.8, "fs": 386, "steps": 79, "drift_in_energy_as_percent_of_the_kick": 4.9}, {"kick_eV": 8.29, "outcome": "no damage: the crystal healed", "farthest_move_of_the_struck_atom_Å": 2.55, "most_kinetic_energy_of_another_atom_eV": 1.0, "fs": 404, "steps": 84, "drift_in_energy_as_percent_of_the_kick": 5.0}, {"kick_eV": 9.95, "outcome": "no damage: the crystal healed", "farthest_move_of_the_struck_atom_Å": 2.76, "most_kinetic_energy_of_another_atom_eV": 1.5, "fs": 426, "steps": 92, "drift_in_energy_as_percent_of_the_kick": 4.5}, {"kick_eV": 11.9, "outcome": "no damage: the crystal healed", "farthest_move_of_the_struck_atom_Å": 3.01, "most_kinetic_energy_of_another_atom_eV": 1.6, "fs": 516, "steps": 112, "drift_in_energy_as_percent_of_the_kick": 4.2}, {"kick_eV": 14.3, "outcome": "no damage: the crystal healed", "farthest_move_of_the_struck_atom_Å": 3.31, "most_kinetic_energy_of_another_atom_eV": 2.0, "fs": 586, "steps": 126, "drift_in_energy_as_percent_of_the_kick": 1.1}, {"kick_eV": 15.7, "outcome": "no damage: the crystal healed", "farthest_move_of_the_struck_atom_Å": 3.48, "most_kinetic_energy_of_another_atom_eV": 2.2, "fs": 766, "steps": 165, "drift_in_energy_as_percent_of_the_kick": 1.8}, {"kick_eV": 17.2, "outcome": "damage with no empty site (atoms between sites or sharing one: 1 In and 1 P)", "farthest_move_of_the_struck_atom_Å": 3.73, "most_kinetic_energy_of_another_atom_eV": 2.5, "stored_energy_eV": 3.79, "fs": 1631, "steps": 336, "drift_in_energy_as_percent_of_the_kick": -0.7}, {"kick_eV": 20.6, "outcome": "damage with no empty site (atoms between sites or sharing one: 1 In and 1 P)", "farthest_move_of_the_struck_atom_Å": 4.34, "most_kinetic_energy_of_another_atom_eV": 3.1, "stored_energy_eV": 3.78, "fs": 1563, "steps": 326, "drift_in_energy_as_percent_of_the_kick": 2.5}, {"kick_eV": 24.8, "outcome": "no damage: the crystal healed, after 2 In atoms had changed places", "farthest_move_of_the_struck_atom_Å": 6.47, "most_kinetic_energy_of_another_atom_eV": 3.9, "fs": 886, "steps": 203, "drift_in_energy_as_percent_of_the_kick": 0.6}, {"kick_eV": 27.1, "outcome": "no damage: the crystal healed, after 2 In atoms had changed places", "farthest_move_of_the_struck_atom_Å": 7.16, "most_kinetic_energy_of_another_atom_eV": 4.8, "fs": 1170, "steps": 270, "drift_in_energy_as_percent_of_the_kick": 2.4}, {"kick_eV": 29.7, "outcome": "damage (empty sites: 1 P; atoms between sites or sharing one: 1 In; atoms on another element's site: 1 P)", "farthest_move_of_the_struck_atom_Å": 8.01, "most_kinetic_energy_of_another_atom_eV": 5.7, "stored_energy_eV": 7.23, "fs": 2042, "steps": 455, "drift_in_energy_as_percent_of_the_kick": -0.2}], "course_of_the_weakest_damaging_kick_in_r²SCAN": {"kick_eV": 17.2, "columns": ["fs", "the struck atom's distance from its site, Å", "its kinetic energy, eV", "the cell's potential energy, eV"], "rows": [[7.2, 0.39, 16.63, 0.58], [11.48, 0.61, 15.83, 1.32], [15.88, 0.83, 14.82, 2.11], [22.76, 1.17, 13.32, 2.9], [35.04, 1.72, 11.3, 4.16], [51.54, 2.38, 7.8, 7.31], [74.34, 3.0, 2.36, 9.33], [111.87, 3.43, 0.54, 10.5], [168.18, 3.72, 0.21, 11.99], [251.17, 3.68, 0.39, 12.62], [373.18, 3.16, 0.73, 10.26], [556.32, 2.03, 0.25, 10.35], [838.71, 1.41, 0.27, 8.6], [1254.99, 2.02, 0.1, 7.15]], "highest_potential_energy": {"eV": 13.49, "as_percent_of_the_kick": 78, "fs": 204.2, "the_struck_atom's_distance_from_its_site_Å": 3.71}, "most_kinetic_energy_of_another_atom": {"element": "In", "eV": 2.52, "fs": 78.4}, "closest_approaches_Å": {"In–In": 2.25, "In–P": 2.12, "P–P": 2.01}, "error_of_the_PAW_files_for_two_free_atoms_that_close_as_percent_of_the_kick": {"In–In": -0.2, "In–P": -0.2}}, "what_it_leaves_in_r²SCAN": {"kick_eV": 17.2, "the_struck_atom_ends": "between sites, 1.7 Å from its start", "empty_sites": [], "atoms_out_of_place": 2, "those_atoms": [{"atom": "another P (number 57)", "moved_Å": 2.64, "nearest_site": "In", "from_that_site_Å": 1.37, "neighbours_Å": [["P", 2.23], ["P", 2.23], ["In", 2.48]]}, {"atom": "the struck In (number 0)", "moved_Å": 1.73, "nearest_site": "P", "from_that_site_Å": 1.29, "neighbours_Å": [["P", 2.48], ["P", 2.68], ["In", 2.76], ["In", 2.76]]}], "atoms_that_took_a_like_atom's_site": 0, "stored_energy_eV": 3.79, "stored_as_percent_of_the_kick": 22}, "what_the_weakest_kick_that_empties_a_site_leaves_in_r²SCAN": {"kick_eV": 29.7, "the_struck_atom_ends": "between sites, 7.6 Å from its start", "empty_sites": [{"element": "P", "from_the_struck_atom's_site_Å": 2.56}], "atoms_out_of_place": 2, "those_atoms": [{"atom": "the struck In (number 0)", "moved_Å": 7.61, "nearest_site": "In", "from_that_site_Å": 2.49, "from_the_nearest_empty_site_or_its_periodic_image_Å": 6.55, "neighbours_Å": [["In", 2.83], ["In", 2.83], ["In", 2.86], ["In", 2.87], ["P", 2.93], ["P", 2.97], ["P", 2.98], ["P", 2.99]]}, {"atom": "another P (number 57)", "moved_Å": 2.57, "nearest_site": "In", "from_that_site_Å": 0.02, "from_the_nearest_empty_site_or_its_periodic_image_Å": 2.57, "neighbours_Å": [["P", 2.26], ["P", 2.28], ["P", 2.28]]}], "atoms_that_took_a_like_atom's_site": 0, "stored_energy_eV": 7.23, "stored_as_percent_of_the_kick": 24}, "energies_by_method": {"about": "Single points in VASP, without spin, on the r²SCAN structures from the kick of 17.2 eV, each less the perfect cell's energy in the same method. They show how far the methods agree on the energies behind the threshold, and aren't thresholds themselves.", "potential_energy_of_its_highest_frame": {"r²SCAN": {"eV": 13.49}, "PBEsol": {"eV": 12.12, "percent_over_r²SCAN": -10.1}, "RPBE": {"eV": 12.39, "percent_over_r²SCAN": -8.1}, "HSE06": {"eV": 13.76, "percent_over_r²SCAN": 2.0}, "with_other_settings": {"r²SCAN on four k-points": {"eV": 13.5, "percent_over_r²SCAN": 0.1}}, "the_methods_agree_on_its_sign": true}, "energy_stored_in_the_relaxed_damage": {"r²SCAN": {"eV": 3.79}, "PBEsol": {"eV": 3.29, "percent_over_r²SCAN": -13.2}, "RPBE": {"eV": 3.44, "percent_over_r²SCAN": -9.1}, "HSE06": {"eV": 3.84, "percent_over_r²SCAN": 1.2}, "with_other_settings": {"r²SCAN on four k-points": {"eV": 3.77, "percent_over_r²SCAN": -0.5}}, "the_methods_agree_on_its_sign": true}, "spin": "In r²SCAN, a start from parallel moments on the atoms around the damage finds no lower state with spin."}, "projectiles_from_r²SCAN's_threshold_for_any_damage": {"about": "The least energy with which each could hand a free atom of this element 16.4 eV, in one head-on collision. These aren't a real ion's thresholds: it loses energy on its way in and pushes on several atoms at once, but in a compound can hand on more by way of another element's atom.", "ions_eV": {"H": 475.0, "He": 126.0, "B": 52.1, "F": 33.7, "Ar": 21.4, "As": 17.2, "Xe": 16.5}, "electron_keV": 556.0}, "doubts": ["Some of these results are doubtful; see the notes after them."], "structures": {"about": "Lengths are in Å, positions are Cartesian, and atoms are counted from 0.", "primitive_cell": {"symbols": ["In", "P"], "cell": [[0.0, 2.951, 2.951], [2.951, 0.0, 2.951], [2.951, 2.951, 0.0]], "positions": [[5.9021, 2.951, 2.951], [1.4755, 1.4755, 1.4755]]}, "struck_atom_of_the_primitive_cell": 0, "supercell_in_primitive_vectors": [[-5, 2, 2], [-2, 5, -1], [2, 1, -5]], "struck_atom_of_the_supercell": {"number": 0, "starts_at": [20.657, -8.853, 0.0]}, "supercell_after_the_kick_of_17.2_eV": {"symbols": ["In", "P", "In", "P", "In", "P", "In", "P", "In", "P", "In", "P", "In", "P", "In", "P", "In", "P", "In", "P", "In", "P", "In", "P", "In", "P", "In", "P", "In", "P", "In", "P", "In", "P", "In", "P", "In", "P", "In", "P", "In", "P", "In", "P", "In", "P", "In", "P", "In", "P", "In", "P", "In", "P", "In", "P", "In", "P", "In", "P", "In", "P", "In", "P", "In", "P", "In", "P", "In", "P", "In", "P", "In", "P", "In", "P", "In", "P", "In", "P", "In", "P", "In", "P", "In", "P", "In", "P", "In", "P", "In", "P", "In", "P", "In", "P", "In", "P", "In", "P", "In", "P", "In", "P", "In", "P", "In", "P", "In", "P", "In", "P", "In", "P", "In", "P", "In", "P", "In", "P", "In", "P", "In", "P", "In", "P", "In", "P", "In", "P", "In", "P", "In", "P", "In", "P", "In", "P", "In", "P", "In", "P", "In", "P"], "cell": [[11.8041, -8.8531, -8.8531], [11.8041, -8.8531, 8.8531], [-11.8041, -8.8531, 8.8531]], "positions": [[19.12, -9.42, 0.56], [16.1, -10.36, -1.54], [20.99, -11.88, 3.03], [16.28, -13.21, 1.41], [20.66, -14.72, 5.86], [16.28, -16.2, 4.39], [23.64, -11.8, 5.95], [19.22, -13.19, 4.33], [20.66, -17.71, 8.85], [16.27, -19.17, 7.36], [14.71, -5.9, -2.96], [10.32, -7.38, -4.44], [14.72, -8.85, -0.01], [10.32, -10.35, -1.49], [17.58, -5.91, -0.03], [13.24, -7.37, -1.48], [14.78, -11.78, 2.93], [10.32, -13.29, 1.5], [17.77, -8.76, 2.87], [13.26, -10.33, 1.48], [14.81, -14.73, 5.87], [10.31, -16.24, 4.48], [17.72, -11.74, 5.85], [13.31, -13.27, 4.42], [20.63, -8.82, 5.93], [16.27, -10.27, 4.35], [14.81, -17.71, 8.85], [10.43, -19.12, 7.54], [17.74, -14.73, 8.84], [13.37, -16.22, 7.36], [20.67, -11.79, 8.87], [16.28, -13.25, 7.34], [14.8, -20.67, 11.82], [10.39, -22.19, 10.24], [11.79, -5.9, 0.01], [7.4, -7.36, -1.5], [8.83, -11.86, 3.0], [4.45, -13.28, 1.47], [11.79, -8.87, 2.96], [7.4, -10.35, 1.49], [14.67, -5.86, 2.97], [10.32, -7.37, 1.5], [8.77, -14.91, 6.05], [4.36, -16.22, 4.38], [11.79, -11.85, 5.9], [7.38, -13.36, 4.5], [14.76, -8.86, 5.87], [10.32, -10.36, 4.44], [17.7, -5.88, 5.93], [13.24, -7.38, 4.44], [11.84, -14.79, 8.8], [7.22, -16.38, 7.52], [14.77, -11.83, 8.83], [10.3, -13.34, 7.38], [17.71, -8.87, 8.86], [13.29, -10.35, 7.35], [11.96, -17.69, 11.86], [9.79, -18.42, 9.56], [14.78, -14.75, 11.79], [10.43, -16.4, 10.27], [5.92, -8.86, 2.94], [1.56, -10.33, 1.49], [8.87, -5.87, 3.0], [4.46, -7.36, 1.46], [11.77, -2.91, 2.98], [7.39, -4.41, 1.49], [5.9, -11.82, 5.91], [1.45, -13.27, 4.41], [8.84, -8.87, 5.9], [4.45, -10.33, 4.43], [11.79, -5.89, 5.91], [7.39, -7.4, 4.41], [8.83, -11.85, 8.85], [4.36, -13.25, 7.36], [11.8, -8.88, 8.82], [7.37, -10.35, 7.38], [14.8, -5.94, 8.85], [10.33, -7.39, 7.36], [8.81, -14.87, 11.72], [4.3, -16.17, 10.35], [11.77, -11.84, 11.76], [7.34, -13.34, 10.29], [14.72, -8.88, 11.78], [10.31, -10.35, 10.29], [11.79, -14.76, 14.75], [7.36, -16.2, 13.33], [5.92, -2.94, 2.98], [1.47, -4.46, 1.45], [8.83, 0.0, 2.99], [4.42, -1.5, 1.48], [2.99, -8.86, 5.94], [-1.4, -10.25, 4.48], [5.89, -5.93, 5.86], [1.55, -7.34, 4.48], [8.81, -2.86, 6.01], [4.42, -4.42, 4.42], [2.93, -11.79, 8.89], [-1.48, -13.27, 7.38], [5.9, -8.87, 8.86], [1.48, -10.3, 7.41], [8.82, -5.93, 8.81], [4.44, -7.37, 7.4], [11.96, -3.0, 8.84], [7.36, -4.48, 7.33], [5.92, -11.84, 11.8], [1.41, -13.24, 10.34], [8.86, -8.87, 11.79], [4.43, -10.34, 10.35], [11.82, -5.94, 11.79], [7.38, -7.39, 10.32], [8.87, -11.85, 14.72], [4.42, -13.29, 13.27], [11.78, -8.86, 14.75], [7.39, -10.35, 13.26], [8.85, -14.75, 17.73], [4.44, -16.26, 16.22], [5.9, 2.94, 2.96], [1.47, 1.46, 1.44], [2.86, -2.97, 5.85], [-1.5, -4.51, 4.34], [5.77, 0.02, 5.9], [1.41, -1.49, 4.37], [0.0, -8.83, 8.88], [-4.42, -10.33, 7.39], [2.96, -5.87, 8.86], [-1.48, -7.37, 7.4], [5.96, -2.88, 8.74], [1.44, -4.44, 7.38], [2.96, -8.84, 11.82], [-1.49, -10.3, 10.34], [5.92, -5.85, 11.74], [1.49, -7.36, 10.35], [2.98, -11.79, 14.75], [-1.5, -13.2, 13.36], [5.94, -8.84, 14.73], [1.48, -10.31, 13.31], [5.92, -11.79, 17.71], [1.55, -13.33, 16.2], [-0.02, -2.95, 8.87], [-4.42, -4.42, 7.39], [-0.01, -5.9, 11.84], [-4.43, -7.38, 10.34], [0.04, -8.8, 14.78], [-4.46, -10.29, 13.33]]}}, "notes_on_the_results": {"doubts": ["At 17.2 eV a site of P is filled only by an atom of In that is 0.50 bonds from it, and could also be called empty, so the threshold for a vacancy may rest on our rule for an empty site.", "At 20.6 eV a site of P is filled only by an atom of In that is 0.51 bonds from it, and could also be called empty, so the threshold for a vacancy may rest on our rule for an empty site."]}, "run_times": ["r²SCAN relaxation of the crystal's own cell in VASP (2 atoms): 157 s on 16 vCPUs (AMD EPYC).", "r²SCAN relaxation in VASP (144 atoms): 1,391 s on 32 vCPUs (AMD EPYC).", "a leg of a r²SCAN trajectory in VASP, 51 runs (144 atoms): 1,950 to 7,856 s each on 32 vCPUs (AMD EPYC, Intel Xeon).", "r²SCAN relaxation after a trajectory, in VASP, 3 runs (144 atoms): 1,638 to 2,187 s each on 32 vCPUs (AMD EPYC, Intel Xeon).", "single points in VASP (r²SCAN, PBEsol, RPBE), 3 runs (144 atoms): 641 to 1,194 s each on 32 vCPUs (AMD EPYC, Intel Xeon).", "single point in VASP (r²SCAN), 4 runs (144 atoms): 992 to 2,100 s each on 32 vCPUs (AMD EPYC).", "single points in VASP (r²SCAN, HSE06), 3 runs (144 atoms): 11,129 to 12,335 s each on 32 vCPUs (AMD EPYC, Intel Xeon).", "r²SCAN single point in VASP, with Bader's charges by critic2 (144 atoms): 715 s on 32 vCPUs (AMD EPYC)."]}